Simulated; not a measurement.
{"formula": "LiBiF6", "space_group": "R-3", "property": "Seebeck coefficient against doping and temperature", "of": {"carriers": "holes"}, "method": {"name": "Boltzmann equation at a constant relaxation time, on HSE06's bands with spin–orbit coupling", "program": "The DFT code and BoltzTraP2 26.3.1", "known_error": "In our only tests with gaps over 1 eV in r²SCAN, on three oxides and TiCoSb, whose gaps reach 2.2 eV, it fell short of all 14 measured coefficients, typically by a third. Our tests had bands that were fitted to HSE06's levels at fewer k-points."}, "notes": ["Each mass is that of one parabolic band with as many holes and the same conductivity or Seebeck coefficient.", "The values without an axis are for grains of all orientations side by side.", "While one sign of carrier conducts, the coefficient depends on how the relaxation time changes with energy, and not on its length. The second set of values has scattering in proportion to the density of states, which in doped crystals missed measurements by more, nearly always falling short, and sometimes had the wrong sign.", "Doping only moves the Fermi level in the static crystal's bands, which is crude at 10²¹ per cm³. Phonon drag and polarons are left out, and whether the crystal can be so doped or so heated isn't calculated.", "The remaining notes are on the crystal's structure and ground state.", "The gap of a halide in r²SCAN is typically 25 to 35% too narrow, by our tests."], "caution": "Some of these results are doubtful; see the notes after them.", "values": {"net_doping_per_cm3": [1e+18, 1e+19, 1e+20, 1e+21], "seebeck_coefficient_microvolt_per_K": {"300 K": [859, 660, 462, 263], "600 K": [912, 713, 515, 316], "900 K": [949, 751, 552, 354]}, "seebeck_coefficient_with_scattering_by_density_of_states_microvolt_per_K": {"300 K": [839, 641, 442, 245], "600 K": [901, 703, 504, 306], "900 K": [942, 743, 545, 347]}, "seebeck_coefficient_by_axis_microvolt_per_K": {"a": {"300 K": [860, 661, 463, 264], "600 K": [911, 713, 514, 316], "900 K": [946, 748, 549, 351]}, "c": {"300 K": [857, 659, 460, 261], "600 K": [913, 714, 516, 318], "900 K": [956, 758, 559, 361]}}, "conductivity_over_relaxation_time_1e18_per_ohm_m_s": {"300 K": [0.0029, 0.029, 0.29, 2.8], "600 K": [0.0017, 0.017, 0.17, 1.7], "900 K": [0.0012, 0.012, 0.12, 1.2]}, "conductivity_over_relaxation_time_by_axis_1e18_per_ohm_m_s": {"a": {"300 K": [0.003, 0.03, 0.3, 2.9], "600 K": [0.0018, 0.018, 0.18, 1.7], "900 K": [0.0013, 0.013, 0.13, 1.2]}, "c": {"300 K": [0.0027, 0.027, 0.27, 2.6], "600 K": [0.0016, 0.016, 0.16, 1.5], "900 K": [0.0011, 0.011, 0.11, 1.1]}}, "fermi_level_below_the_valence_band_top_eV": {"300 K": [-0.21, -0.15, -0.09, -0.03], "600 K": [-0.47, -0.35, -0.23, -0.11], "900 K": [-0.75, -0.57, -0.39, -0.21]}, "conductivity_mass_in_electron_masses": {"300 K": [9.6, 9.6, 9.7, 10], "600 K": [16, 16, 16, 17], "900 K": [23, 23, 23, 24]}, "seebeck_mass_in_electron_masses": {"300 K": [17, 17, 17, 16], "600 K": [13, 13, 13, 12], "900 K": [11, 11, 11, 11]}, "highest_power_factor_over_relaxation_time_1e10_W_per_m_K2_s": {"300 K": 19, "600 K": 17, "900 K": 15}, "doping_at_that_power_factor_per_cm3": {"300 K": 1e+21, "600 K": 1e+21, "900 K": 1e+21}, "seebeck_coefficient_at_that_power_factor_microvolt_per_K": {"300 K": 263, "600 K": 316, "900 K": 354}, "gap_of_these_bands_eV": 5.21}, "structure": {"cell": {"a": 5.113, "c": 14.006}, "sites": [["Li", "3a", 0, 0, 0], ["Bi", "3b", 0, 0, 0.5], ["F", "18f", 0.0001, 0.3627, 0.7505]], "relaxed_in": "r²SCAN", "starting_structure": "a calculated one from the Materials Project"}, "ground_state": {"method": "r²SCAN", "program": "dft", "energy_above_hull_meV_per_atom": 0, "magnetic_order": "none"}, "notes_on_the_results": {"notes": ["The holes are so heavy that they may hop rather than move in bands, which the calculation assumes.", "HSE06's levels were calculated at every k-point. A rough fit to them, from r²SCAN's bands, served only to choose the first of those k-points.", "The bands have a gap of 5.21 eV, against a gap of 3.77 eV in r²SCAN with spin–orbit coupling.", "Within 0.3 eV of their top, the valence bands have maxima at the zone-boundary point k = (0.5, 0, 0.5) (3 valleys), at the zone-boundary point k = (0, 0.5, 1) (3 valleys, 0.01 eV lower), at the zone-boundary point k = (0, 0, 1.5) (one valley, 0.03 eV lower), at a point near k = (0.6, −0.31, 0.4) (6 valleys, 0.14 eV lower) and further off at other points. Here k is in the reciprocal axes of the conventional cell. Valleys with a barrier of under 15 meV between them count as one. Where two bands cross, the interpolation can make the crossing look like a valley.", "The sums count the calculated bands' states within 1.2 eV of the band edges, with BoltzTraP2's limit on the Fermi function's argument (fd._FD_XMAX) set to 60. For the second set, our script finds the mean squared velocity at each energy in bins of 0.005 meV, on up to eight randomly shifted k-meshes.", "BoltzTraP2 interpolated the bands from 101 k-points that symmetry leaves distinct, and misses further points near the edges by about 2 meV. As a check, the sums were repeated with those further points in the interpolation, with other random shifts. That changes the given tables of Seebeck coefficients and conductivities by 2% or less, with a coefficient's size taken as at least 86 μV/K and at most 500.", "The highest power factor is sought among the dopings of 10¹⁷ to 10²¹ per cm³ that give the coefficient the carriers' own sign, and leave the Fermi level within 0.5 eV of the gap. At 300, 600 and 900 K it is still rising at one of those limits."]}, "run_times": {"this_property": ["r²SCAN+SOC single point with band energies, 2 runs (8 atoms, 98 k-points): 5 s (bands at 63 k-points) and 18 s (bands at 74 k-points) on 16 vCPUs.", "r²SCAN+SOC single point with band energies, 2 runs (8 atoms, 98 k-points): 14 s (bands at 12 k-points) and 17 s (bands at 14 k-points) on 4 vCPUs (Intel Xeon).", "Gaussian-process model of a hybrid's correction to the bands, 4 runs: 2 to 5 s each on 4 vCPUs (AMD EPYC), summing to 12 s.", "HSE06+SOC single point with band energies, 3 runs (8 atoms, 4×4×4 k-mesh, light settings): from 37 s (bands at 25 k-points) to 1.7 min (bands at 20 k-points) on 16 vCPUs, summing to 3.5 min.", "HSE06+SOC single point with band energies (8 atoms, 4×4×4 k-mesh, bands at 141 k-points, light settings): 5.4 min on 16 vCPUs (Intel Xeon).", "BoltzTraP2, band interpolation and Boltzmann transport, 2 runs (8 atoms, 13 bands): 34 s (101 irreducible k-points) and 37 s (141 irreducible k-points) on 4 vCPUs (AMD EPYC).", "BoltzTraP2, band interpolation and search for valleys (8 atoms, 13 bands, 101 irreducible k-points): 4 s on 4 vCPUs (AMD EPYC).", "Together these used 2.6 vCPU-hours."]}}